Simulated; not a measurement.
{"formula": "Dy2OS2", "space_group": "Pnma", "property": "lattice thermal conductivity", "of": {"temperature_K": 300}, "method": {"name": "the phonons' Boltzmann equation with three-phonon, four-phonon and isotope scattering, and wave-like tunnelling between branches, on forces from r²SCAN", "program": "Our DFT code, phono3py 4.13 and FourPhonon 1.3, with our own scripts for the force constants", "known_error": "In our test of r²SCAN near 300 K on 44 crystals that are bonded in three dimensions, it lay typically 13% above single crystals' measured values and 50% above polycrystals', and one in ten was off by a factor of 2."}, "notes": ["The conductivity is a mean over directions, for the perfect lattice as it is at 0 K, whether or not that survives to this temperature.", "The force constants were fitted to the forces in 70 randomly displaced supercells, with Born charges found by perturbation theory in our DFT code with r²SCAN.", "The strongest bonds set the cubic forces' share, which says little of a loosely held atom.", "The carriers' medians are weighted by the heat that each mode carries, and that of the free path needn't be the product of the other two. These medians follow whichever modes still carry the heat, so more scattering can raise them.", "The carriers' speed along a direction is only its part that way, and the figures that name no direction are of the mean.", "Branches are counted from the lowest at each wavevector.", "The phonons' mesh has 405 wavevectors, and a listed mode's share of the heat is that of all its equivalent wavevectors together. The modes nearest Γ also stand for the longer waves that the mesh misses, so their shares, and those of the lowest frequencies, depend on the mesh.", "Tunnelling between branches is in the conductivity, and is left out of the shares of the heat and of the medians.", "The 4f levels of Dy, which scatter phonons and hold heat in a real crystal, are left out.", "An element's sites are numbered in the order in which the structure lists them.", "Wavevectors q are in the reciprocal axes of the conventional cell.", "Our tests of these vibrations against measurement had no crystal with a partly filled 4f shell in the core.", "The remaining notes are on the crystal's structure and ground state.", "Dy is calculated as trivalent, with its 4f electrons held in the core, so their moment and levels are left out. Its PAW file is pslibrary's, regenerated with an added f projector that was set by agreement with VASP.", "The gap in r²SCAN is usually too narrow, but the 4f levels that are left out, above all Pr's and Tb's, can really lie inside a wide gap, and make the real one narrower still."], "values": {"conductivity_W_per_m_K": 4.5, "conductivity_by_axis_W_per_m_K": {"a": 2.4, "b": 7.1, "c": 3.9}, "isotopically_pure_conductivity_W_per_m_K": 4.5, "conductivity_in_100_nm_grains_W_per_m_K": 2.8, "conductivity_by_axis_within_one_100_nm_grain_W_per_m_K": {"a": 1.2, "b": 5.1, "c": 2.1}, "frequency_below_which_heat_is_carried_in_100_nm_grains_cm-1": {"50%": 62, "90%": 196}, "percent_of_heat_by_the_lowest_three_branches_in_100_nm_grains": 36, "lattice_thermal_diffusivity_mm2_per_s": 2.4, "isochoric_heat_capacity_MJ_per_m3_K": 1.85, "heat_carriers": {"median_free_path_nm": 44, "median_speed_km_per_s": 2.2, "median_lifetime_ps": 18, "percent_of_heat_capacity_that_carries_half_the_heat": 0.81}, "heat_carriers_along_the_best_direction": {"median_speed_km_per_s": 1.8, "median_lifetime_ps": 10, "percent_of_heat_capacity_that_carries_half_the_heat": 1.5}, "heat_carriers_along_the_worst_direction": {"median_speed_km_per_s": 1.8, "median_lifetime_ps": 34, "percent_of_heat_capacity_that_carries_half_the_heat": 0.12}, "frequency_below_which_heat_is_carried_cm-1": {"50%": 42, "90%": 126}, "percent_of_heat_by_frequency_cm-1": {"0 to 25": 19, "25 to 50": 38, "50 to 75": 17, "75 to 100": 10, "100 to 125": 6, "125 to 150": 2, "150 to 175": 1, "175 to 200": 1, "200 to 225": 1, "over 225": 5}, "percent_of_heat_by_branch": {"1": 17, "2": 20, "3": 14, "4": 6, "5": 9, "6": 6, "7 to 60": 27}, "modes_that_carry_the_most_heat": [{"branch": 3, "at": "q = (0, 0, 1/9)", "equivalent_wavevectors": 2, "frequency_cm-1": 28, "speed_km_per_s": 5.0, "lifetime_ps": 99, "percent_of_heat": 4.6}, {"branch": 2, "at": "q = (1/3, 1/15, 1/9)", "equivalent_wavevectors": 8, "frequency_cm-1": 28, "speed_km_per_s": 2.6, "lifetime_ps": 53, "percent_of_heat": 2.7}, {"branch": 3, "at": "q = (0, 1/15, 0)", "equivalent_wavevectors": 2, "frequency_cm-1": 29, "speed_km_per_s": 4.9, "lifetime_ps": 52, "percent_of_heat": 2.6}, {"branch": 1, "at": "q = (1/3, 0, 0)", "equivalent_wavevectors": 2, "frequency_cm-1": 14, "speed_km_per_s": 1.8, "lifetime_ps": 260, "percent_of_heat": 2.6}, {"branch": 2, "at": "q = (0, 1/15, 1/9)", "equivalent_wavevectors": 4, "frequency_cm-1": 23, "speed_km_per_s": 2.8, "lifetime_ps": 88, "percent_of_heat": 2.5}, {"branch": 1, "at": "q = (0, 1/15, 0)", "equivalent_wavevectors": 2, "frequency_cm-1": 12, "speed_km_per_s": 2.3, "lifetime_ps": 200, "percent_of_heat": 2.1}, {"branch": 5, "at": "q = (1/3, 0, 1/9)", "equivalent_wavevectors": 4, "frequency_cm-1": 39, "speed_km_per_s": 3.9, "lifetime_ps": 31, "percent_of_heat": 2.0}, {"branch": 2, "at": "q = (0, 0, 1/9)", "equivalent_wavevectors": 2, "frequency_cm-1": 14, "speed_km_per_s": 2.4, "lifetime_ps": 170, "percent_of_heat": 2.0}], "heat_capacity_weighted_anharmonic_linewidth_percent_of_frequency": 1.5, "cubic_forces_at_classical_thermal_displacements_percent_of_harmonic": 16, "four_phonon_percent_of_heat_carrying_phonons_scattering": 5, "tunnelling_percent_of_conductivity": 3}, "structure": {"cell": {"a": 15.536, "b": 3.796, "c": 6.727}, "sites": [["Dy", "4c", 0.0408, 0.25, 0.2054], ["Dy", "4c", 0.1645, 0.25, 0.7557], ["O", "4c", 0.0307, 0.25, 0.8689], ["S", "4c", 0.3187, 0.25, 0.5454], ["S", "4c", 0.4004, 0.25, 0.0133]], "relaxed_in": "r²SCAN", "starting_structure": "a measured one from the Crystallography Open Database"}, "ground_state": {"method": "r²SCAN", "program": "our DFT code", "energy_above_hull_meV_per_atom": 12, "magnetic_order_without_4f_moments": "none"}, "notes_on_the_results": {"notes": ["The conductivity would be 5% higher without four-phonon scattering, and 3% lower in the relaxation-time approximation.", "Our own correction for the longest sound waves, which phono3py's mesh samples poorly, gives 13% of the conductivity.", "The grains' walls are taken to scatter every phonon. The conductivity in grains includes 0.15 W/(m K) of tunnelling, which was calculated again with the walls' scattering added to the modes' widths. The values by axis within one grain include tunnelling.", "Tunnelling isn't calculated again for the mean values without four-phonon scattering and with one isotope of each element, but is held at 0.14 W/(m K).", "By the fitted force constants, the lowest optical mode at Γ is 30 cm⁻¹, moving the atoms mostly along b, with 84% of its kinetic energy on Dy (45% on Dy1 and 39% on Dy2) and 12% on S; and the lowest mode of the waves that double the cell, at q = (1/2, 0, 0), is 20 cm⁻¹, moving the atoms mostly along b, with 82% of its kinetic energy on Dy (42% on Dy1 and 40% on Dy2) and 14% on S. Under 40 cm⁻¹ the fit can be off by tens of cm⁻¹, and can hide a weak instability. A mode can be low because its atoms are heavy, so these shares needn't show which atom is held most loosely.", "A separate calculation of its harmonic spectrum, by frozen waves, found no imaginary mode at its own wavevectors."]}, "run_times": {"this_property": ["Drawing of randomly displaced supercells: 2 s on 4 vCPUs (Intel Xeon).", "Our DFT code, r²SCAN single point, 74 runs: from 7 s (60 atoms, 4 k-points) to 34 s (100 atoms, 4 k-points) on 16 vCPUs, summing to 23 min.", "Our DFT code, r²SCAN DFPT permittivity and Born charges with their ground state (20 atoms, 40 k-points, 384-point k-mesh for the field's response in a reduced basis): 9.8 min on 16 vCPUs (Intel Xeon).", "phono3py and FourPhonon, phonon Boltzmann transport with three-phonon scattering and randomly sampled four-phonon processes, after a fit of force constants to given forces (20 atoms, 405 three-phonon q-points): 4.9 min on 16 vCPUs (AMD EPYC).", "Together these used 10 vCPU-hours."]}}